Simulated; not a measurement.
{"formula": "Zr2IrGe2", "space_group": "C2/m", "property": "relaxed structure and formation energy", "method": {"name": "r²SCAN", "program": "dft", "known_error": "On alloys and other crystals with few anions or none in our tests, it missed measured formation enthalpies by 0.05 eV per atom and volumes by 1.5% on average. Its competing phases and elements may have used any of our builds. Put on one zero, their energies agreed within 0.13 meV per atom in nine of ten, but about one magnetic run in fifty ended in another state."}, "notes": ["A learned potential took the relaxation's first steps, and DFT finished it. No distortion of lower symmetry was looked for, except any that an order of spins or orbitals brings, so the crystal may be unstable against one.", "The values with spin–orbit coupling rest on a further run, with no atom moved. All the others leave it out.", "The hull is built from a list of measured and predicted phases of these elements, in the same method. Most of those were relaxed by a learned potential and then loosely by DFT, which in a few left the potential's cell as it was.", "In our tests the cohesive energies of 22 transition metals missed by 0.4 eV per atom on average, and a compound carries its elements' errors in proportion.", "The states at the Fermi level are averaged over about 0.1 eV.", "A label such as Zr1 counts that element's sites, in the structure's order.", "The formation energy is relative to ω-Zr (lower in r²SCAN than its usual form), fcc Ir and diamond Ge.", "Our list of phases has no other structure of this formula, so none was compared."], "structure": {"cell": {"a": 10.051, "b": 4.06, "c": 9.893, "beta": 116.61}, "sites": [["Zr", "4i", 0.0052, 0, 0.1764], ["Zr", "4i", 0.1843, 0, 0.6132], ["Ir", "4i", 0.2831, 0, 0.1718], ["Ge", "4i", 0.3555, 0, 0.952], ["Ge", "4i", 0.4611, 0, 0.614]], "relaxed_in": "r²SCAN", "before_relaxation": {"source": "a calculated one from the Alexandria database", "space_group": "C2/m", "cell": {"a": 10.139, "b": 4.098, "c": 9.856, "beta": 116.65}, "sites": [["Zr", "4i", 0.0059, 0, 0.1785], ["Zr", "4i", 0.1841, 0, 0.6111], ["Ir", "4i", 0.2834, 0, 0.168], ["Ge", "4i", 0.3571, 0, 0.9486], ["Ge", "4i", 0.4615, 0, 0.6135]]}}, "values": {"formation_energy_eV_per_atom": -0.886, "energy_above_hull_meV_per_atom": 45, "cohesive_energy_eV_per_atom": 6.14, "band_gap_eV": 0.0, "states_at_fermi_level_per_eV_per_atom": 0.51, "unenhanced_sommerfeld_coefficient_mJ_per_K2_per_mol_of_atoms": 1.19, "density_g_per_cm3": 9.57, "volume_Å3_per_atom": 18.05, "magnetic_order": "none", "formation_energy_with_spin_orbit_eV_per_atom": -0.884, "band_gap_with_spin_orbit_eV": 0.0, "states_at_fermi_level_with_spin_orbit_per_eV_per_atom": 0.5, "dimensions_of_bonding": 3, "is_polar": false, "nearest_neighbours_Å": {"Ir–Ge": 2.46, "Zr–Ge": 2.78}, "neighbours": {"Zr1": "7 Ge at 2.81 to 3.26 Å, 4 Ir (1 at 2.81, 2 at 3.00 and 1 at 3.37 Å) and 4 Zr (1 at 3.39, 1 at 3.44 and 2 at 3.52 Å)", "Zr2": "6 Ge at 2.78 to 3.03 Å, 2 Ir at 2.85 Å and 6 Zr at 3.36 to 3.68 Å", "Ir": "4 Ge (2 at 2.46, 1 at 2.49 and 1 at 2.58 Å) and 6 Zr (5 at 2.81 to 3.00 and 1 at 3.37 Å)", "Ge1": "3 Ir (2 at 2.46 and 1 at 2.58 Å), 1 Ge at 2.62 Å and 6 Zr at 2.88 to 3.26 Å", "Ge2": "1 Ir at 2.49 Å, 1 Ge at 2.70 Å and 7 Zr at 2.78 to 3.03 Å"}, "shortest_distances_of_other_pairs_Å": {"Ir–Ir": 3.76}, "lowest_mixture_of_other_formulas": [{"formula": "ZrIrGe", "space_group": "Pnma", "share_of_atoms": 0.6, "formation_energy_eV_per_atom": -0.968, "structure_is_from": "the Materials Project"}, {"formula": "ZrGe", "space_group": "Pnma", "share_of_atoms": 0.4, "formation_energy_eV_per_atom": -0.875, "structure_is_from": "the Materials Project"}], "energy_above_that_mixture_meV_per_atom": 45}, "notes_on_the_results": {"notes": ["No lower state came from starting with parallel or opposed spins."]}, "run_times": {"relaxation_and_ground_state": ["The learned potential PET-MAD, first guess at the structure, which DFT may not use (10 atoms): 12 s on 4 vCPUs (AMD EPYC).", "r²SCAN single point, 3 runs (10 atoms): from 12 s (200 k-points, light settings) to 14 s (64 k-points, spin-polarised) on 4 vCPUs (AMD EPYC), summing to 39 s.", "r²SCAN single point, 9 runs: from 8 s (10 atoms, 200 k-points, spin-polarised, light settings) to 19 s (20 atoms, 100 k-points, spin-polarised, light settings) on 16 vCPUs (AMD EPYC), summing to 1.8 min.", "r²SCAN relaxation (10 atoms, 240 k-points, 6 steps): 14 s on 16 vCPUs (AMD EPYC).", "r²SCAN single point with band energies (10 atoms, 288 k-points, bands at 346 k-points): 13 s on 16 vCPUs (AMD EPYC).", "r²SCAN single point with density of states (10 atoms, 135 k-points, 1,080-point k-mesh for the density of states): 13 s on 16 vCPUs (AMD EPYC).", "r²SCAN+SOC single point with density of states (10 atoms, 135 k-points, 1,080-point k-mesh for the density of states): 50 s on 16 vCPUs (AMD EPYC).", "Together these used 55 vCPU-minutes."]}}